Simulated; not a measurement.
{"formula": "Y2ScCu4Ge2Si2", "space_group": "Immm", "property": "plasma frequency and Fermi velocity", "method": {"name": "r²SCAN", "program": "The DFT code and BoltzTraP2 26.3.1", "known_error": "In our tests on 28 metals, its plasma frequencies missed the measured ones by 13% in the median and were mostly too high, most of all in the magnets Fe and FeSn, at 1.7 and 2.6 times the measured."}, "notes": ["BoltzTraP2 interpolated the bands from 520 irreducible k-points. The sums over the Fermi surface are at 300 K, without spin–orbit coupling. The plasma frequency is Drude's, unscreened. All electrons are taken to have one mean free path λ, which isn't calculated. Correlations that make electrons heavier are left out."], "structure": {"cell": {"a": 4.109, "b": 6.452, "c": 13.678}, "sites": [["Y", "4i", 0, 0, 0.3706], ["Sc", "2b", 0, 0.5, 0.5], ["Cu", "8l", 0, 0.1908, 0.1748], ["Ge", "4g", 0, 0.2986, 0], ["Si", "4j", 0.5, 0, 0.2133]], "relaxed_in": "r²SCAN", "starting_structure": "a calculated one from the Open Quantum Materials Database"}, "values": {"plasma_frequency_eV": 3.17, "rms_fermi_velocity_1e5_m_per_s": 6.07, "resistivity_times_mean_free_path_1e-16_ohm_m2": 31.5, "lowest_plasma_frequency_eV": 2.32, "highest_plasma_frequency_eV": 4.02, "resistivity_times_mean_free_path_along_best_axis_1e-16_ohm_m2": 21.8, "resistivity_times_mean_free_path_along_worst_axis_1e-16_ohm_m2": 58.0}, "ground_state": {"method": "r²SCAN", "program": "dft", "energy_above_hull_meV_per_atom": 28, "magnetic_order": "none"}, "notes_on_the_results": {"notes": ["The plasma frequency is 4.02 eV along a, 2.94 along b and 2.32 along c, with a root mean square of 3.17. On their own k-mesh, these sums have 0.17 states per eV and atom at the Fermi level.", "The resistivity times λ is 21.8 × 10⁻¹⁶ Ω m² along a, 31.2 along b and 58.0 along c, with a harmonic mean of 31.5."]}, "run_times": {"this_property": ["r²SCAN single point with band energies, 5 runs (11 atoms, 240 k-points): from 10 s (bands at 77 k-points) to 22 s (bands at 320 k-points) on 16 vCPUs (AMD EPYC), summing to 86 s.", "BoltzTraP2, band interpolation and Boltzmann transport, 3 runs (11 atoms, 4 bands): from 3 s (77 irreducible k-points) to 6 s (520 irreducible k-points) on 4 vCPUs (AMD EPYC), summing to 13 s.", "Together these used 24 vCPU-minutes."]}}